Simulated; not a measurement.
{"formula": "Y3MoO7", "space_group": "C222_1", "property": "magnetic ordering temperature, exchange couplings and magnons", "method": {"name": "r²SCAN+U (U = 2.7 eV on Mo) fit to collinear orders' energies, with a classical Monte Carlo", "program": "The DFT code and UppASD 6.0.2", "known_error": "On oxides and fluorides with a U it was mostly too low, and came within a quarter of the measured ordering temperature for 7 of 9 in our first test but only 1 of 11 in a second, where it gave 0.1 to 2 times the measured one, and it was far too high for a ferromagnetic iodide."}, "notes": ["These values belong to the calculated collinear order, which may well not be the real one, and another order would have others.", "The couplings are from the energies of collinear orders, with the relaxed crystal held. 14 runs were made, in cells of up to 44 atoms. The k-meshes have 18 to 36 points.", "The Curie–Weiss temperature is much rougher than an ordering temperature, and can have the wrong sign where couplings compete.", "A coupling's neighbours are the number of such pairs that an atom of its first site has, on average.", "With the same couplings, quantum spins S would have mean-field and Curie–Weiss temperatures (S + 1)/S times as large as these classical ones.", "With a U the couplings and magnons may still be too strong. Classical spins order too low, which can hide that in the temperature.", "The remaining notes are on the crystal's structure and ground state.", "The gap in r²SCAN+U may be too narrow, but a U on Mo or W can also open a gap in a crystal that is really a metal.", "r²SCAN+U can choose the wrong magnetic order, or give one to a crystal that really has none.", "A U can give moments to a compound with one d electron that really has none, as it does the metal SrVO₃, and VO₂, whose ions really pair."], "caution": "The crystal's structure or ground state is in some doubt; see the notes after the results.", "values": {"curie_temperature_K": 8.2, "mean_field_temperature_K": 23, "curie_weiss_temperature_K": 23, "model_keeps_the_order": true, "magnon_bandwidth_meV": 26, "spin_wave_stiffness_meV_Å2": 19, "exchange_stiffness_pJ_per_m": 0.05, "mean_spins_with_what_they_induce_μB": {"Mo": 1.0}, "chief_couplings": [{"pair": "Mo–Mo", "distance_Å": 3.7, "neighbours": 2, "J_meV": 2.98}, {"pair": "Mo–Mo", "distance_Å": 6.41, "neighbours": 4, "J_meV": 0.02}, {"pair": "Mo–Mo", "distance_Å": 7.39, "neighbours": 4, "J_meV": 0.12}, {"pair": "Mo–Mo", "distance_Å": 7.41, "neighbours": 2, "J_meV": -0.3}]}, "structure": {"cell": {"a": 7.443, "b": 10.436, "c": 7.407}, "sites": [["Y", "4a", 0.0246, 0, 0], ["Y", "8c", 0.2321, 0.2675, 0.7545], ["Mo", "4a", 0.5017, 0, 0], ["O", "4b", 0, 0.1307, 0.25], ["O", "4b", 0, 0.5727, 0.25], ["O", "4b", 0, 0.8631, 0.25], ["O", "8c", 0.1873, 0.375, 0.0353], ["O", "8c", 0.2027, 0.3783, 0.4737]], "relaxed_in": "r²SCAN+U (U = 2.7 eV on Mo)", "starting_structure": "a calculated one from the Alexandria database"}, "ground_state": {"method": "r²SCAN+U", "program": "dft", "energy_above_hull_meV_per_atom": 1, "magnetic_order": "ferromagnetic", "kind_of_order_is_decided_in_this_method": false}, "notes_on_the_results": {"notes": ["They are fitted to E = −Σ J e·e over pairs of unit vectors, so a positive J favours parallel spins. There are 5 couplings, out to 7.4 Å, which take in those of longer bonds. Of the couplings, 1 is too small to tell from none, and taken as none. The fit misses the energies by 0.02 meV per spin, where those energies span 6.4 meV per spin.", "All of one atom's couplings add up to: Mo +5.93 meV.", "In the model this order is stable against every small turn, so no spiral, canting or other order lies lower.", "The magnons are from linear spin-wave theory without anisotropy. Their stiffness is the geometric mean of three principal values that run from 7.4 to 56 meV Å².", "The remaining notes are on the crystal's structure and ground state.", "The magnetic order is undecided, since the lowest states are too close to rank with confidence.", "The gap depends on the order: in r²SCAN+U and on the same k-points, another state, with opposed spins and no net moment, has a gap that is 0.17 eV wider."]}, "run_times": {"this_property": ["r²SCAN+U single point, 2 runs (22 atoms, 36 k-points, spin-polarised): 60 to 85 s each on 4 vCPUs (Intel Xeon).", "r²SCAN+U single point, 12 runs (44 atoms, spin-polarised): from 22 s (18 k-points) to 70 s (24 k-points) on 16 vCPUs, summing to 8.4 min.", "UppASD, classical Heisenberg Monte Carlo temperature scan with the model's ground state and spin waves (2 spins and 12 couplings per cell, supercells of some thousands of spins): 29 s on 16 vCPUs (AMD EPYC).", "Together these used 2.5 vCPU-hours."]}}